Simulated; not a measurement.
{"formula": "CsZrBS4", "space_group": "P2_1/m", "property": "band gap", "method": {"name": "HSE06, without phonons or spin–orbit coupling, but for the values that name the coupling", "program": "dft", "known_error": "In our tests on 150 semiconductors to which it gave 1 to 4 eV, HSE06 missed the measured gap by 0.3 eV on average, and was up to about 1 eV too narrow in ionic ones."}, "notes": ["HSE06's band edges were sought on its k-mesh, at points where the ground state's bands lie at or near their edges, and where its own levels pointed to a narrower gap. So a place that symmetry doesn't fix is usually taken from those bands, and is only rough.", "Coordinates of k are in the reciprocal axes of the conventional cell."], "structure": {"cell": {"a": 5.843, "b": 6.416, "c": 9.066, "beta": 106.05}, "sites": [["Cs", "2e", 0.2228, 0.25, 0.4405], ["Zr", "2e", 0.6799, 0.25, 0.955], ["B", "2e", 0.1377, 0.25, 0.8485], ["S", "2e", 0.1291, 0.25, 0.0579], ["S", "2e", 0.8215, 0.25, 0.7138], ["S", "4f", 0.3235, 0.0095, 0.8145]], "relaxed_in": "r²SCAN", "starting_structure": "a calculated one from the Alexandria database"}, "values": {"band_gap_eV": 2.04, "gap_type": "indirect", "valence_top_at": "near k = (0.22, 0, 0.22)", "conduction_bottom_at": "zone-boundary point k = (0.5, 0, 0)", "least_direct_gap_eV": 2.15, "least_direct_gap_at": "near k = (0.37, 0, −0.03)", "band_gap_with_spin_orbit_eV": 2.04}, "ground_state": {"method": "r²SCAN", "program": "dft", "energy_above_hull_meV_per_atom": 29, "band_gap_eV": 1.49, "magnetic_order": "none"}, "notes_on_the_results": {"notes": ["Spin–orbit coupling doesn't change the gap in r²SCAN on this structure, and so is taken not to change HSE06's."]}, "run_times": {"this_property": ["HSE06 single point with band energies (14 atoms, 54 k-points, bands at 10 k-points): 20 s on 16 vCPUs (Intel Xeon).", "r²SCAN+SOC single point with band energies (14 atoms, 30 k-points, with a search for the band edges over many further k-points): 11 s on 16 vCPUs (Intel Xeon).", "Together these used 8.3 vCPU-minutes.", "Of these, the runs added for a study of the band edges with spin–orbit coupling (methods run: r²SCAN+SOC) used 2.9 vCPU-minutes.", "A calculation may also rest on runs that weren't added for it."]}}